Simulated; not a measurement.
{"formula": "CaAu2SnS4", "space_group": "I222", "property": "Seebeck coefficient against doping and temperature", "of": {"carriers": "holes"}, "method": {"name": "Boltzmann equation at a constant relaxation time, on HSE06's bands with spin–orbit coupling, as our own script fitted them to its levels and r²SCAN's", "program": "The DFT code and BoltzTraP2 26.3.1", "known_error": "In our only tests with gaps over 1 eV in r²SCAN, on three oxides and TiCoSb, whose gaps reach 2.2 eV, it fell short of all 14 measured coefficients, typically by a third."}, "notes": ["Each mass is that of one parabolic band with as many holes and the same conductivity or Seebeck coefficient.", "The values without an axis are for grains of all orientations side by side.", "While one sign of carrier conducts, the coefficient depends on how the relaxation time changes with energy, and not on its length. The second set of values has scattering in proportion to the density of states, which in doped crystals missed measurements by more, nearly always falling short, and sometimes had the wrong sign.", "The highest power factor is sought among the dopings of 10¹⁷ to 10²¹ per cm³ that give the coefficient the carriers' own sign, and leave the Fermi level within 0.5 eV of the gap.", "Doping only moves the Fermi level in the static crystal's bands, which is crude at 10²¹ per cm³. Phonon drag and polarons are left out, and whether the crystal can be so doped or so heated isn't calculated.", "The remaining notes are on the crystal's structure and ground state.", "The gap in r²SCAN+rVV10 is typically 20 to 30% too narrow, by our tests."], "values": {"net_doping_per_cm3": [1e+18, 1e+19, 1e+20, 1e+21], "seebeck_coefficient_microvolt_per_K": {"300 K": [446, 252, 89, 23], "600 K": [534, 337, 154, 47], "900 K": [587, 390, 200, 68]}, "seebeck_coefficient_with_scattering_by_density_of_states_microvolt_per_K": {"300 K": [404, 211, 59, -20], "600 K": [486, 290, 111, -15], "900 K": [533, 336, 147, -3]}, "seebeck_coefficient_by_axis_microvolt_per_K": {"a": {"300 K": [454, 260, 98, 23], "600 K": [546, 349, 165, 51], "900 K": [600, 403, 213, 76]}, "b": {"300 K": [445, 250, 88, 29], "600 K": [532, 335, 152, 55], "900 K": [586, 389, 201, 75]}, "c": {"300 K": [446, 251, 88, 16], "600 K": [532, 335, 152, 35], "900 K": [583, 385, 196, 54]}}, "conductivity_over_relaxation_time_1e18_per_ohm_m_s": {"300 K": [0.046, 0.45, 4.4, 29], "600 K": [0.043, 0.43, 4.2, 28], "900 K": [0.04, 0.4, 3.9, 27]}, "conductivity_over_relaxation_time_by_axis_1e18_per_ohm_m_s": {"a": {"300 K": [0.017, 0.17, 1.8, 15], "600 K": [0.017, 0.18, 1.8, 14], "900 K": [0.017, 0.17, 1.7, 14]}, "b": {"300 K": [0.063, 0.63, 5.9, 41], "600 K": [0.059, 0.59, 5.6, 40], "900 K": [0.055, 0.55, 5.2, 38]}, "c": {"300 K": [0.056, 0.56, 5.4, 33], "600 K": [0.053, 0.53, 5.1, 31], "900 K": [0.049, 0.49, 4.7, 29]}}, "undoped_seebeck_coefficient_microvolt_per_K": {"900 K": -155}, "undoped_seebeck_coefficient_with_scattering_by_density_of_states_microvolt_per_K": {"900 K": -441}, "undoped_seebeck_coefficient_by_axis_microvolt_per_K": {"a": {"900 K": -698}, "b": {"900 K": -121}, "c": {"900 K": 409}}, "undoped_conductivity_over_relaxation_time_1e18_per_ohm_m_s": {"900 K": 4.7e-05}, "undoped_conductivity_over_relaxation_time_by_axis_1e18_per_ohm_m_s": {"a": {"900 K": 4.2e-05}, "b": {"900 K": 6.2e-05}, "c": {"900 K": 3.7e-05}}, "undoped_carriers_of_each_sign_per_cm3": {"900 K": 500000000000000.0}, "fermi_level_below_the_valence_band_top_eV": {"300 K": [-0.07, -0.01, 0.1, 0.44], "600 K": [-0.19, -0.07, 0.08, 0.42], "900 K": [-0.34, -0.16, 0.05, 0.4]}, "conductivity_mass_in_electron_masses": {"300 K": [0.62, 0.62, 0.65, 0.96], "600 K": [0.65, 0.65, 0.68, 0.99], "900 K": [0.7, 0.7, 0.73, 1.0]}, "seebeck_mass_in_electron_masses": {"300 K": [0.69, 0.69, 0.68, 0.77], "600 K": [0.68, 0.68, 0.68, 0.79], "900 K": [0.69, 0.69, 0.69, 0.77]}, "highest_power_factor_over_relaxation_time_1e10_W_per_m_K2_s": {"300 K": 3.8, "600 K": 9.9, "900 K": 17}, "doping_at_that_power_factor_per_cm3": {"300 K": 4e+19, "600 K": 1e+20, "900 K": 2e+20}, "seebeck_coefficient_at_that_power_factor_microvolt_per_K": {"300 K": 138, "600 K": 143, "900 K": 148}, "gap_of_these_bands_eV": 1.82}, "structure": {"cell": {"a": 6.436, "b": 7.096, "c": 8.528}, "sites": [["Ca", "2a", 0, 0, 0], ["Au", "4h", 0.5, 0.2819, 0], ["Sn", "2d", 0, 0.5, 0], ["S", "8k", 0.2091, 0.2891, 0.8404]], "relaxed_in": "r²SCAN+rVV10", "starting_structure": "a calculated one from the Alexandria database"}, "ground_state": {"method": "r²SCAN+rVV10", "program": "dft", "energy_above_hull_meV_per_atom": 90, "magnetic_order": "none"}, "notes_on_the_results": {"notes": ["The bands are r²SCAN's, corrected by a fit to HSE06's own levels at 57 k-points. Near the edges the fit misses a point that is left out of it by about 2 meV, on average.", "The bands have a gap of 1.82 eV, against a gap of 1.34 eV in r²SCAN with spin–orbit coupling.", "Within 0.3 eV of their top, the valence bands have maxima at the zone-boundary point k = (0, 0, 1) (one valley). Here k is in the reciprocal axes of the conventional cell. Valleys with a barrier of under 15 meV between them count as one. Where two bands cross, the interpolation can make the crossing look like a valley.", "The sums count the calculated bands' states within 1.2 eV of the band edges, with BoltzTraP2's limit on the Fermi function's argument (fd._FD_XMAX) set to 60. For the second set, our script finds the mean squared velocity at each energy in bins of 0.005 meV, on up to eight randomly shifted k-meshes.", "BoltzTraP2 interpolated the bands from 177 k-points that symmetry leaves distinct, and misses further points near the edges by about 1 meV. As a check, the sums were repeated with those further points in the interpolation, with other random shifts. That changes the given tables of Seebeck coefficients and conductivities by 1% or less, with a coefficient's size taken as at least 86 μV/K and at most 500.", "The undoped values hang on the gap, and the coefficient above all on the assumption that electrons and holes have the same relaxation time. At 900 K they hold only for a perfect crystal, since a real one's defects can outnumber so few carriers. At 300 and 600 K so few carriers cross the gap that they aren't given."]}, "run_times": {"this_property": ["r²SCAN single point, 2 runs (8 atoms): 10 s (48 k-points) and 19 s (192 k-points) on 4 vCPUs (AMD EPYC).", "r²SCAN single point with band energies, 2 runs (8 atoms, 48 k-points): 9 s (bands at 8 k-points) and 25 s (bands at 70 k-points) on 4 vCPUs (AMD EPYC).", "r²SCAN+SOC single point with band energies, 3 runs (8 atoms, 48 k-points): from 15 s (bands at 87 k-points) to 20 s (bands at 38 k-points) on 16 vCPUs, summing to 52 s.", "r²SCAN+SOC single point with band energies, 2 runs (8 atoms, 48 k-points): 32 s (bands at 8 k-points) and 46 s (bands at 9 k-points) on 4 vCPUs (Intel Xeon).", "Gaussian-process model of a hybrid's correction to the bands, 4 runs: 1 s each on 4 vCPUs (Intel Xeon), summing to 4 s.", "HSE06+SOC single point with band energies, 3 runs (8 atoms, 3×3×3 k-mesh, light settings): from 69 s (bands at 19 k-points) to 2.2 min (bands at 15 k-points) on 16 vCPUs, summing to 5.4 min.", "BoltzTraP2, band interpolation and Boltzmann transport, 2 runs (8 atoms, 8 bands): 11 s (177 irreducible k-points) and 15 s (217 irreducible k-points) on 4 vCPUs (Intel Xeon).", "BoltzTraP2, band interpolation and search for valleys (8 atoms, 8 bands, 177 irreducible k-points): 2 s on 4 vCPUs (Intel Xeon).", "Together these used 1.9 vCPU-hours."]}}